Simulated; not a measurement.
{"property": "adsorption energy", "adsorbate": "EtI", "adsorbate_name": "iodoethane", "adsorbate_formula": "C2H5I", "surface": "bare Cu₂O(111)", "series": ["Adsorption of ethyl compounds, EtX, on bare Cu₂O(111), changing the head group X", "Adsorption of EtI on bare oxides, changing the oxide"], "definition": "The energy of the slab with one adsorbate, less those of the relaxed clean slab and the free adsorbate, so that a negative one means binding. It has no zero-point, thermal or spin–orbit term.", "method": "Plane-wave PAW DFT, with a dipole correction and Gaussian smearing of 0.01 eV, extrapolated to none. r²SCAN+rVV10 relaxed the slabs at a cutoff of 570 eV with the Γ point. rev-vdW-DF2, RPBE-D3, HSE06-D3 and ωB97M-V are self-consistent single points on those structures, at 510 eV (570 for ωB97M-V). D3 is the dftd3 library's, with zero damping for RPBE and Becke–Johnson damping for HSE06. The free adsorbate is in a box, at Γ. The DFT code's cutoffs are the middle of a smooth edge, and its single points have its search for lower electronic states. The slab's runs have no spin, and that with the adsorbate was tested for a magnetic state.", "slab": "The slab was cut from the bulk crystal, with 4 trilayers, of which the lowest 2 are held. Its back is bare and relaxed. Its cell has 32 O and 64 Cu, and one adsorbate on one side, which is 0.81 per nm².", "search": "The learned potential PET-MAD with D3 proposed poses from 80 starts and 48 further moves. DFT took a few steps in 9 trials, and went on to relax 4. The search was for the whole molecule, and didn't look for its reactions, whose products may lie much lower. Starts were put in contact, so a barrier may lie between the gas and a structure here.", "known_errors": "Against 25 measured energies of small molecules on bare MgO, TiO₂ and ZnO, r²SCAN+rVV10 passed our check. It missed them by 0.12 eV on average (20% of their mean), always binding too strongly, and changes between like cases by 0.08 eV (23%). The other methods' errors in the energies were 9% in rev-vdW-DF2, 17% in RPBE-D3, 24% in HSE06-D3 and 19% in ωB97M-V. None of those adsorbates had I, so this case counts as unchecked. In 76 adsorptions of molecules on silicon and, less often, its oxide and nitride, mostly weak ones, the mean differences from our values corrected to CCSD(T) were 8% (0.05 eV) for r²SCAN+rVV10, 10% for rev-vdW-DF2, 12% for ωB97M-V, 15% for RPBE-D3 and 17% for HSE06-D3. In 70 random cases, two searches that were at least as thorough as this one differed by over 0.05 eV in five (by up to 1.2 eV, or about 50%), and in a sixth only one of them found a minimum with the molecule whole. So a lower structure is missed in a few per cent or more. In 25 cases, 1.3 to 2 times the area moved the energy by 0.02 eV on average (1%), and 0.19 at most. In 27 cases on nine crystalline faces, a slab half as thick again moved it by 0.01 eV on average (1%) and 0.08 at most, but on rutile TiO₂(110) the thickness moved it by up to 0.3 eV (12%).", "notes": ["This is the stoichiometric face, whose singly bonded Cu have sunk sideways, 1.6 Å from their sites, and move easily. A face without them may be more stable, and wasn't tried.", "Relaxed again without the adsorbate, the slab ended 0.12 eV below its first form in r²SCAN+rVV10, and the energies count from that lower one. The search was then made again on the lowered slab, and its counts are of that second one."], "adsorption_energy_eV": {"r²SCAN+rVV10": -1.32, "rev-vdW-DF2": -1.15, "RPBE-D3": -1.27, "HSE06-D3": -1.53, "ωB97M-V": -1.39}, "agreement": "The 5 functionals agree on the sign. They span 0.38 eV, or 29% of r²SCAN+rVV10's value.", "log10_of_the_desorption_rate_per_s": {"about": "Only an estimate, which takes the binding energy for the barrier. Its prefactor of 1e16 per second is assumed, and could be off by two or three powers of ten. Each 0.1 eV of error in the energy is about another, and r²SCAN+rVV10 mostly binds too strongly, so the true rate is probably higher, and may lie outside the range. A reaction may come first.", "150 °C": {"r²SCAN+rVV10": 0, "range_over_the_functionals": [-2, 2]}, "300 °C": {"r²SCAN+rVV10": 4, "range_over_the_functionals": [3, 6]}}, "in_r²SCAN+rVV10": {"geometry": {"about": "A bond here is a distance within 0.4 Å of the sum of two covalent radii, or 0.3 Å with H.", "binding": "Its I is bonded to 1 Cu of the surface.", "bonds_to_the_surface": {"adsorbate I (which had bonds to 1 C) to surface Cu (which had bonds to 1 O)": {"ang": [2.45], "bond_index_ICOBI": [0.4]}}, "height_of_its_lowest_I_over_the_outermost_O_ang": 1.84, "its_most_changed_bonds_free_and_adsorbed_ang": {"I–C": [[2.167, 2.199]], "C–H": [[1.089, 1.095], [1.089, 1.094], [1.094, 1.09], [1.086, 1.089]], "C–C": [[1.508, 1.503]]}, "largest_move_in_the_slab_but_for_H_ang": {"Cu": 0.76}, "shortest_distance_to_its_periodic_images_ang": 8.78}, "parts_of_the_energy_eV": {"straining_the_slab": 0.26, "straining_the_adsorbate": 0.01, "joining_the_two_in_those_shapes": -1.59}, "rVV10's_term_within_the_whole_eV": -0.35, "bader_charges_e": {"net_on_the_adsorbate's_atoms": 0.17, "at_its_closest_bonds_before_and_after": {"adsorbate I (which had bonds to 1 C)": [-0.04, 0.08], "surface Cu (which had bonds to 1 O)": [0.33, 0.41]}}, "dipole_of_the_free_adsorbate_debye": 2.11, "shift_of_the_vacuum_level_on_adsorption_eV": -0.84, "structure": {"about": "In Å, from the slab's nearest atom, with z along the outward normal.", "cell_ang": [[11.965, 0.0, 0.0], [-5.982, 10.362, 0.0], [0.0, 0.0, 30.0]], "adsorbate": ["C -1.04 2.92 2.56", "C -1.36 1.45 2.65", "I -3.33 0.99 1.79", "H -1.74 3.53 3.11", "H -1.03 3.27 1.52", "H -0.04 3.08 2.96", "H -1.45 1.08 3.66", "H -0.70 0.82 2.06"], "nearest_atoms_of_the_slab": ["O 0.00 0.00 0.00", "Cu -2.94 0.95 -0.62", "Cu -1.59 4.40 -0.75", "O -0.03 3.46 -1.12", "Cu 0.00 1.68 -0.65", "O -3.09 5.08 -0.02", "Cu -5.61 0.94 -0.79", "Cu -1.21 -1.14 -0.74", "O -5.66 -0.76 -0.17", "Cu 1.69 3.97 -0.70", "Cu -4.15 -1.52 -0.81", "Cu 1.49 -0.74 -0.71"]}}, "orbital_levels_from_the_vacuum_eV": {"about": "A thin slab's edges differ from a thick crystal's, and may be those of either face. An empty level within 1.2 eV of the vacuum is left out.", "r²SCAN+rVV10": {"free_adsorbate": {"highest_filled": -6.31, "lowest_empty": -1.49}, "clean_slab_on_the_mesh": {"highest_filled": -5.03, "lowest_empty": -4.17}, "with_the_adsorbate_on_the_mesh": {"highest_filled": -4.19, "lowest_empty": -3.29, "shares_of_those_on_the_adsorbate": [0.0, 0.01]}}, "HSE06": {"free_adsorbate": {"highest_filled": -6.82, "lowest_empty": -1.26}, "clean_slab_on_the_mesh": {"highest_filled": -5.62, "lowest_empty": -3.61}, "with_the_adsorbate_on_the_mesh": {"highest_filled": -4.82, "lowest_empty": -2.77, "shares_of_those_on_the_adsorbate": [0.0, 0.01]}}}, "runs_below": "They are those on the slab with its adsorbate, and any that ran out of memory. The references' had like inputs, and are left out with their warnings. The first steps were stopped after six on purpose, which the DFT code can call a failure.", "run_times": ["search for poses with the learned potential PET-MAD-S 1.6.0 and D3, 2 runs (104 atoms): 1,146 to 1,302 s each on 16 vCPUs (AMD EPYC).", "r²SCAN+rVV10 first steps from several poses in the DFT code, 6 runs (104 atoms): 194 to 770 s each on 8 vCPUs (AMD EPYC, Intel Xeon).", "r²SCAN+rVV10 relaxation, 8 runs (104 atoms): 46 to 594 s each on 8 vCPUs (AMD EPYC, Intel Xeon).", "run in the DFT code that needed more memory, 4 runs: 267 to 2,156 s each on 8 vCPUs (AMD EPYC, Intel Xeon).", "r²SCAN+rVV10 single point, 3 runs (104 atoms): 177 to 185 s each on 16 vCPUs (AMD EPYC).", "rev-vdW-DF2 and RPBE single points (104 atoms): 61 s on 8 vCPUs (AMD EPYC).", "HSE06 single point (104 atoms): 633 s on 8 vCPUs (AMD EPYC).", "ωB97M-V single point (104 atoms): 3,628 s on 16 vCPUs (Intel Xeon)."]}